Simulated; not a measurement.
{"formula": "La2O2(CN2)", "space_group": "P-3m1", "property": "surface energy and band edges", "of": {"face": "(0 0 0 1)", "termination": "O, with La at 0.66 Å beneath it as cut"}, "method": {"name": "r²SCAN on a slab, with HSE06 for the band edges that are marked so", "program": "dft", "known_error": "In our tests on ten faces, ionisation energies were on average 0.4 eV off in HSE06 and 0.8 in r²SCAN, and up to 1.1 and 1.7 too low (MgO), and seven faces' affinities 0.3 and 0.4 eV off on average, and up to 0.9 and 1.2; the surface energy is untested."}, "notes": ["The band edges are the crystal's own, and leave out the face's states in the gap.", "The cut breaks 14.4 La–O (2.40 Å) bonds per nm², for the two new faces together.", "The slab is bare and stoichiometric. A learned potential (PET-OMat) chose its cut and starting positions, from which r²SCAN relaxed it, with its middle held. A reconstruction may have been missed.", "The remaining notes are on the crystal's structure and ground state.", "The gap in r²SCAN is typically 20 to 30% too narrow, by our tests."], "values": {"surface_energy_J_per_m2": 0.91, "ionisation_energy_eV": 5.5, "electron_affinity_eV": 1.43, "ionisation_energy_hse06_eV": 6.03, "electron_affinity_hse06_eV": 0.96, "gap_at_face_eV": 3.95, "empty_surface_states_below_conduction_bottom_eV": 0.13, "tensile_surface_stress_averaged_over_directions_N_per_m": 3.7, "outer_atoms_move_out_from_slab_middle_A": {"O": -0.03}}, "structure": {"cell": {"a": 3.999, "c": 8.404}, "sites": [["La", "2d", "1/3", "2/3", 0.3173], ["C", "1a", 0, 0, 0], ["O", "2d", "1/3", "2/3", 0.6034], ["N", "2c", 0, 0, 0.1462]], "relaxed_in": "r²SCAN", "starting_structure": "a calculated one, made by putting other elements into a structure from the Materials Project or the Crystallography Open Database and relaxing it with the learned potential PET-OMat", "slab": {"atoms": 21, "thickness_A": 25.2, "surface_cell": {"a": 4.0, "b": 4.0, "gamma": 120.0}}}, "ground_state": {"method": "r²SCAN", "program": "dft", "energy_above_hull_meV_per_atom": 0, "magnetic_order": "none"}, "run_times": {"this_property": ["The learned potential PET-OMat, first guess at the structure, which DFT may not use (7 atoms): 12 s on 4 vCPUs (AMD EPYC).", "The learned potential PET-OMat, screening and relaxations of candidate slabs, 3 runs (at most 128 atoms): from 61 s (1 face) to 6.7 min (12 faces) on 16 vCPUs (AMD EPYC), summing to 9.7 min.", "r²SCAN relaxation in a fixed cell, 5 runs (cell with vacuum): from 7 s (21 atoms, 25 k-points, 2 steps) to 45 s (84 atoms, 9 k-points, 6 steps) on 16 vCPUs (AMD EPYC), summing to 2.4 min.", "r²SCAN relaxation in a fixed cell (14 atoms, 25 k-points, cell with vacuum, 4 steps): 10 s on 4 vCPUs (AMD EPYC).", "r²SCAN single point, 5 runs (cell with vacuum): from 12 s (28 atoms, 18 k-points) to 27 s (84 atoms, 9 k-points) on 16 vCPUs (AMD EPYC), summing to 96 s.", "r²SCAN single point, 7 runs: from 5 s (7 atoms, 108 k-points) to 19 s (28 atoms, 8 k-points, cell with vacuum) on 4 vCPUs (AMD EPYC), summing to 68 s.", "r²SCAN single point with band energies, 3 runs (cell with vacuum): from 9 s (21 atoms, 36 k-points, bands at 16 k-points) to 58 s (84 atoms, 9 k-points, bands at 15 k-points) on 16 vCPUs (AMD EPYC), summing to 1.8 min.", "r²SCAN single point with band energies, 2 runs (7 atoms, bands at 1 k-point): 4 s (75 k-points) and 5 s (81 k-points) on 4 vCPUs (AMD EPYC).", "HSE06 single point with band energies (7 atoms, 75 k-points, bands at 5 k-points): 11 s on 16 vCPUs (AMD EPYC).", "HSE06 single point, 3 runs (cell with vacuum): from 13 s (14 atoms, 16 k-points) to 73 s (56 atoms, 4 k-points) on 16 vCPUs (AMD EPYC), summing to 2.0 min.", "Together these used 4.8 vCPU-hours.", "These runs were for 3 cuts of its faces together."]}}